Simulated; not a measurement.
{"formula": "AgBr5", "space_group": "P2_1/m", "property": "refractive index and optical absorption", "method": {"name": "r²SCAN+rVV10 by independent particles, moved to HSE06's gap, without excitons, local fields, phonons or spin–orbit coupling", "program": "dft", "known_error": "In our tests on 54 crystals with direct gaps over 1.2 eV, it missed the refractive index measured below the gap by 3% on average, while Abbe numbers were about a quarter too high, and absorption near the edge was often only half the measured."}, "notes": ["Local fields would lower the index and the absorption most for light polarised perpendicular to its layers. In our tests on four layered semiconductors, that index less the one within the layers was 0.2 to 0.6 too high, so a large birefringence may be half the real one, and a small one many times too small or of the wrong sign.", "The onsets share the error of HSE06's gap. In our tests on 80 compounds of Cu or Ag, HSE06 missed the measured gap by 0.35 eV on average, and was usually too narrow.", "Coordinates of k are in the reciprocal axes of the conventional cell.", "The remaining notes are on the crystal's structure and ground state.", "r²SCAN+rVV10 puts Cu's and Ag's filled d levels too high, so such a compound's gap is typically 1 to 2 eV too narrow, and can close."], "values": {"refractive_index_at_long_wavelengths": 2.32, "electronic_permittivity": 5.39, "refractive_index_at_589_nm": 2.73, "refractive_index_at_589_nm_by_polarisation": {"at 47° from c": 1.76, "at 33° from a": 3.01, "along b": 3.2}, "birefringence_at_long_wavelengths": 0.941, "birefringence_at_589_nm": 1.443, "abbe_number": null, "onset_of_direct_absorption_at_1_per_μm_eV": 2.67, "onset_above_band_gap_eV": 0.26, "onset_of_direct_absorption_at_10_per_μm_eV": 2.73, "direct_absorption_at_589_nm_per_μm": 0, "efficiency_of_an_ideal_solar_cell_0.5_μm_thick_by_direct_absorption_percent": 8.3}, "structure": {"cell": {"a": 5.711, "b": 11.671, "c": 6.341, "beta": 103.83}, "sites": [["Ag", "2e", 0.2092, 0.25, 0.1291], ["Br", "2e", 0.663, 0.25, 0.2941], ["Br", "4f", 0.1068, 0.5743, 0.9187], ["Br", "4f", 0.274, 0.1505, 0.6734]], "relaxed_in": "r²SCAN+rVV10", "starting_structure": "a calculated one from the Alexandria database"}, "ground_state": {"method": "r²SCAN+rVV10", "program": "dft", "energy_above_hull_meV_per_atom": 126, "magnetic_order": "none"}, "notes_on_the_results": {"notes": ["Every transition is moved up by 0.84 eV, which makes the least direct gap 2.66 eV, as in HSE06. The band gap in HSE06 is 2.40 eV, and without phonons nothing is absorbed between the two.", "The transition across r²SCAN+rVV10's least direct gap, at the zone-boundary point k = (0.5, 0, −0.5), is forbidden or nearly so: its Kane energy 2|p|²/m is under 0.01 eV. The first transition at that point whose mean Kane energy is 1 eV or more lies 0.18 eV higher. But absorption is strong just above that gap, so the transition across the least direct gap doesn't describe the edge.", "Some polarisation reaches 1 per μm at 2.66 eV, and at 2.82 eV all of them do, a spread of 0.16 eV. The first polarisation lies along b and the last at 46° from c, 90° apart.", "Up to 10 eV, the mean ε₂, smoothed by 0.1 eV, has peaks of 18 at 3.1 eV, 1.9 at 6.2 eV and 5.8 at 7.6 eV.", "The mean index rises by 0.6720 from 656 to 486 nm, for an Abbe number of 2.6, which doesn't count, since the crystal absorbs at or near those wavelengths.", "Sunlight (AM1.5G) offers 7.5 mA/cm² above the band gap of 2.40 eV, of which a film 500 nm thick on a mirror, with no reflection at its front, absorbs 4.3 by direct transitions. With only the radiative loss of a perfect absorber with that gap, a film's efficiency would be 8.3%."]}, "run_times": {"this_property": ["HSE06 single point with band energies (12 atoms, 20 k-points, bands at 9 k-points): 11 s on 16 vCPUs (AMD EPYC).", "r²SCAN+rVV10 single point with independent-particle optics (12 atoms, 40 k-points, 125 bands, k·p interpolation between the k-points): 1.9 min on 4 vCPUs (Intel Xeon).", "r²SCAN+rVV10 single point with independent-particle optics (12 atoms, 40 k-points, 1 k-point for the optics, 25 empty bands): 37 s on 4 vCPUs (Intel Xeon).", "Together these used 13 vCPU-minutes."]}}